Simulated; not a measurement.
{"formula": "SrAu2GeS4", "space_group": "I222", "property": "quasiparticle band gap", "method": {"name": "G₀W₀ from r²SCAN with the DFT code's correction for the incomplete basis, without phonons or spin–orbit coupling, but for the values that name the coupling", "program": "The DFT code, with the basis correction from", "known_error": "In our one test on a compound of Au, G₀W₀ from r²SCAN with the basis correction and the self-energy's diagonal alone lay 0.20 eV below one measured optical gap (8%), which an exciton can lower. Spin–orbit coupling was included in that test."}, "notes": ["For the gap with spin–orbit coupling, each band edge is moved as the coupling moves it in r²SCAN.", "Excitons absorb light below this gap: by some tens of meV in a covalent semiconductor, by up to several tenths of an eV in an oxide, and by 1 to 4 eV where molecular ions or separate groups, such as NO₂⁻ or VO₄³⁻, hold them.", "Coordinates of k are in the reciprocal axes of the conventional cell."], "values": {"band_gap_eV": 1.97, "gap_type": "indirect", "valence_top_at": "zone-boundary point k = (0, 0, 1)", "conduction_bottom_at": "Γ", "least_direct_gap_eV": 2.38, "least_direct_gap_at": "zone-boundary point k = (0, 0, 1)", "numerical_error_eV": 0.25, "quasiparticle_weight_at_valence_top": 0.78, "quasiparticle_weight_at_conduction_bottom": 0.81, "gap_between_the_same_states_in_r²SCAN_eV": 1.03, "gap_between_the_same_states_with_bare_exchange_eV": 6.7, "band_gap_with_spin_orbit_eV": 1.92, "least_direct_gap_with_spin_orbit_eV": 2.33}, "structure": {"cell": {"a": 6.351, "b": 7.498, "c": 7.934}, "sites": [["Sr", "2a", 0, 0, 0], ["Au", "4h", 0.5, 0.3054, 0], ["Ge", "2d", 0, 0.5, 0], ["S", "8k", 0.1982, 0.3243, 0.1648]], "relaxed_in": "r²SCAN+rVV10", "starting_structure": "a calculated one from the Alexandria database"}, "ground_state": {"method": "r²SCAN+rVV10", "program": "dft", "energy_above_hull_meV_per_atom": 25, "band_gap_eV": 0.97, "band_gap_with_spin_orbit_eV": 0.92, "magnetic_order": "none"}, "notes_on_the_results": {"notes": ["G₀W₀ starts from r²SCAN without rVV10, whose gap on this structure is 1.03 eV.", "On 64 k-points, with the screening and the empty bands cut off at 100 eV, G₀W₀'s gap is an unconverged 1.61 eV between the final edge states. Extrapolating the mesh, from 32 and 64 points, changes that by −0.01 eV. The DFT code's own correction for the incomplete basis, taken from two further runs on that finer mesh, one without it and one with it and with the program's own choice of bands and screening cutoff, changes it by +0.37 eV. The numerical error is about ±0.25 eV, mostly from the basis. The basis's share of that error isn't measured for this crystal, but is taken as 40% of the correction, and at least 0.25 eV.", "The compact d levels of Au converge very slowly with the basis in GW, so where they form a band edge, the gap rests on the DFT code's correction for that basis, and may be off by a few tenths of an eV. Its accuracy isn't established for Au, where the error may be larger.", "As is usual, this G₀W₀ takes only the self-energy's diagonal, and linearises the quasiparticle equation. The weights Z are from the runs without the basis correction.", "The DFT code gives the quasiparticle levels and their correction for the basis, and our own scripts extrapolate them in k-points and interpolate them onto a denser mesh of k-points."]}, "run_times": {"this_property": ["G₀W₀@r²SCAN quasiparticle energies with their ground state (8 atoms, 32 k-points, 472 bands, 100 eV screening cutoff): 34 s on 4 vCPUs (Intel Xeon).", "G₀W₀@r²SCAN quasiparticle energies with their ground state (8 atoms, 4×4×4 k-mesh, 472 bands, 100 eV screening cutoff): 31 s on 16 vCPUs (Intel Xeon).", "r²SCAN+rVV10 single point with band energies, 2 runs (8 atoms, 5×5×5 k-mesh): 11 s (bands at 2 k-points) and 18 s (bands at 14 k-points) on 4 vCPUs (Intel Xeon).", "G₀W₀@r²SCAN quasiparticle energies without the basis correction, with their ground state (8 atoms, 4×4×4 k-mesh, 472 bands, 100 eV screening cutoff): 3.2 min on 4 vCPUs (Intel Xeon).", "G₀W₀@r²SCAN quasiparticle energies with the basis correction, with their ground state (8 atoms, 4×4×4 k-mesh, 284 bands, 100 eV screening cutoff): 3.4 min on 4 vCPUs (Intel Xeon).", "r²SCAN single point, 2 runs (8 atoms): 6 s (45 k-points) and 19 s (6×6×6 k-mesh) on 4 vCPUs (AMD EPYC).", "r²SCAN single point with band energies, 2 runs (8 atoms, 45 k-points): 9 s (bands at 8 k-points) and 23 s (bands at 70 k-points) on 4 vCPUs (AMD EPYC).", "r²SCAN+SOC single point with band energies (8 atoms, 45 k-points, with a search for the band edges over many further k-points): 21 s on 16 vCPUs (Intel Xeon).", "r²SCAN single point with band energies (8 atoms, 45 k-points, bands at 2 k-points): 13 s on 4 vCPUs (Intel Xeon).", "Together these used 49 vCPU-minutes."]}}